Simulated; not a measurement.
{"formula": "SrSe", "space_group": "Fm-3m", "property": "the optical frequencies, with the atoms that move in each", "method": {"name": "lattice dynamics at Γ, starting from the crystal as relaxed in r²SCAN+D4", "program": "our DFT code", "run_in": "r²SCAN+D4", "as_run": ["Our DFT code calculated the vibrations at Γ from displacements in r²SCAN+D4, for the relaxed crystal."], "in_general": "The harmonic frequencies at the zone centre of the primitive cell are calculated in the ground state's own method and magnetic order, for a metal or an insulator. They leave out the longitudinal shift, anharmonicity and the rest of the zone, so they can't show that a crystal is stable. Against 15 or more crystals' measurements, r²SCAN's and HSE06's highest frequency was typically 2 or 3% off, more if soft. Our DFT code gives the force constants, or VASP the forces on displaced atoms, from which our own scripts take them. The scripts impose the crystal's symmetry and the acoustic sum rule, and find the modes."}, "notes": ["Our DFT code calculated the vibrations at Γ from displacements in r²SCAN+D4, for the relaxed crystal."], "values": {"lowest_optical_vibration_at_Γ_in_cm⁻¹": 138, "highest_vibration_at_Γ_without_the_longitudinal_shift_in_cm⁻¹": 138}, "structure": {"cell": {"a": 6.256}, "sites": [["Sr", "4a", 0, 0, 0], ["Se", "4b", 0.5, 0.5, 0.5]], "relaxed_in": "r²SCAN+D4", "starting_structure": "a measured one from the Crystallography Open Database"}, "notes_on_the_results": {"notes": ["Optical vibrations at Γ in cm⁻¹: 138 (×3). Its kinetic energy is 53% Se and 47% Sr. In a polar crystal these are the transverse frequencies.", "Each element's frequency in cm⁻¹, if one of its atoms moved in every primitive cell, all in step, with the other atoms held, as a root mean square over sites and directions: Sr 95 and Se 100. The root mean square of all the frequencies at Γ, with the three acoustic ones as zero, is 97 cm⁻¹."]}, "run_times": {"this_calculation": ["Our DFT code, r²SCAN+D4 finite-difference Γ-point phonons with their ground state (2 atoms, 5×5×5 k-mesh): 10 s on 4 vCPUs (Intel Xeon)."]}}